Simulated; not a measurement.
{"formula": "Pu(SO4)(TeO3)", "space_group": "P2_1/c", "property": "band gap", "method": {"name": "HSE06, without phonons or spin–orbit coupling", "program": "dft", "known_error": "We have no test on such magnets, and in our tests on four magnetic dioxides of actinides HSE06 missed the measured gap by 0.3 eV on average."}, "notes": ["Spin–orbit coupling, which is left out, splits a partly filled f shell, and may change this gap markedly.", "Coordinates of k are in the reciprocal axes of the conventional cell.", "The remaining notes are on the crystal's structure and ground state.", "A partly filled 5f shell has several states in r²SCAN, and a calculation can end in one that is up to 0.1 eV per atom above the lowest, with another gap and another ranking of the magnetic orders.", "r²SCAN puts the filled 5f levels of plutonium too high and the empty ones too low, so the real gap may be much wider than r²SCAN's, as it was by 1.5 to 2 eV in our tests of three dioxides.", "r²SCAN+rVV10 can choose the wrong magnetic order, or give one to a crystal that really has none."], "caution": "The crystal's structure or ground state is in some doubt; see the notes after the results.", "structure": {"cell": {"a": 7.384, "b": 13.495, "c": 5.531, "beta": 109.37}, "sites": [["Pu", "4e", 0.0821, 0.1323, 0.4119], ["Te", "4e", 0.2459, 0.6269, 0.7749], ["S", "4e", 0.3785, 0.137, 0.0992], ["O", "4e", 0.0748, 0.7221, 0.8323], ["O", "4e", 0.0835, 0.5844, 0.4568], ["O", "4e", 0.1375, 0.5419, 0.9634], ["O", "4e", 0.249, 0.2182, 0.1348], ["O", "4e", 0.3059, 0.0965, 0.8385], ["O", "4e", 0.3624, 0.0621, 0.2904], ["O", "4e", 0.4255, 0.6731, 0.3374]], "relaxed_in": "r²SCAN+rVV10", "starting_structure": "a measured one from the Crystallography Open Database"}, "values": {"band_gap_eV": 3.11, "gap_type": "direct", "valence_top_at": "zone-boundary point k = (0.5, 0, 0)", "conduction_bottom_at": "zone-boundary point k = (0.5, 0, 0)", "least_direct_gap_eV": 3.11, "band_gap_with_spin_orbit_eV": null}, "ground_state": {"method": "r²SCAN+rVV10", "program": "dft", "energy_above_hull_meV_per_atom": 0, "band_gap_eV": 1.47, "band_gap_with_spin_orbit_eV": 1.48, "magnetic_order": "ferromagnetic", "kind_of_order_is_decided_in_this_method": false}, "notes_on_the_results": {"notes": ["Both edges belong to the majority spin.", "The conduction bands are as low at a point near k = (0.57, 0, −0.23), to within 0.01 eV.", "HSE06 with spin–orbit coupling isn't set up here for magnets. The change that the coupling makes in r²SCAN+rVV10 would leave a gap of 3.13 eV, but what it does to this partly filled shell there needn't hold in HSE06.", "The remaining notes are on the crystal's structure and ground state.", "The ground state's moments on plutonium are the spins alone, without the orbital moments that spin–orbit coupling brings. The real moments on plutonium, and their order, may be quite different, or they may vanish.", "The magnetic order is undecided, since the lowest states are too close to rank with confidence.", "The gap depends on the order: in r²SCAN+rVV10 and on the same k-points, another state, with opposed spins and no net moment, has a gap that is 0.08 eV wider."]}, "run_times": {"this_property": ["HSE06 single point with band energies, 2 runs (40 atoms, 12 k-points, bands at 9 k-points, spin-polarised): 16 to 21 min each on 16 vCPUs (AMD EPYC).", "PBEsol+U single point, 2 runs (40 atoms, 6 k-points, spin-polarised): 33 s to 6.5 min each on 4 vCPUs (AMD EPYC).", "PBEsol+U search for the lowest filling of the orbitals (40 atoms, 6 k-points, spin-polarised, light settings): 9.1 min on 4 vCPUs (AMD EPYC).", "Together these used 11 vCPU-hours."]}}